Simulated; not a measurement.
{"formula": "K3GeO3(NH2)", "space_group": "P-1", "property": "phonon spectrum", "method": {"name": "harmonic phonons by finite displacements in r²SCAN", "program": "The DFT code for the forces and phonopy 4.13 for the interpolation, with our own scripts for the force constants and sums", "known_error": "In our tests of r²SCAN on insulators without moments, the highest optical frequency at Γ, without any longitudinal shift, was typically 1.3% from the measured one (91 crystals) and the entropy at 298 K 1.2% (62), with nine in ten within about 6 and 4%, but one soft polar mode was 30% too low."}, "notes": ["The force constants are from frozen waves at 8 distinct wavevectors, on a superlattice that is at least 12 Å across.", "The LO–TO splitting is from Born charges and ε∞ found by perturbation theory with r²SCAN.", "The optical frequencies at Γ are without the shift of the longitudinal modes.", "The sums over the modes are given whether or not the crystal survives to each temperature, and leave out anharmonicity and thermal expansion.", "An instability between the calculated wavevectors could be missed, as could a weak one to a uniform strain.", "The Debye temperature is that of a Debye spectrum with the same mean frequency, and can lie far from the usual one, which rests on the sound waves.", "The dispersion's lines are in the reciprocal axes of the conventional cell, and run from Γ up to the wave that doubles the primitive cell. A point with * is interpolated, which is least sure for the lowest branches, and can make a real mode imaginary. At ζ = 0 the longitudinal modes have their shift for that direction.", "Wavevectors q are in the reciprocal axes of the conventional cell.", "The remaining notes are on the crystal's structure and ground state.", "The gap in r²SCAN is typically 20 to 30% too narrow, by our tests."], "structure": {"cell": {"a": 6.36, "b": 6.663, "c": 7.18, "alpha": 96.88, "beta": 102.04, "gamma": 91.74}, "sites": [["K", "2i", 0.1522, 0.1969, 0.4831], ["K", "2i", 0.2176, 0.5216, 0.8702], ["K", "2i", 0.2638, 0.0889, 0.0285], ["Ge", "2i", 0.2904, 0.7039, 0.3076], ["O", "2i", 0.0676, 0.8477, 0.2386], ["O", "2i", 0.2237, 0.4442, 0.2418], ["O", "2i", 0.4951, 0.2192, 0.7925], ["N", "2i", 0.356, 0.7486, 0.5821], ["H", "2i", 0.4019, 0.8976, 0.6318], ["H", "2i", 0.4866, 0.6686, 0.6344]], "relaxed_in": "r²SCAN", "starting_structure": "a calculated one from the Materials Project"}, "values": {"has_imaginary_modes": false, "highest_frequency_cm-1": 3365, "optical_frequencies_at_gamma_cm-1": [77, 80, 91, 91, 101, 105, 108, 113, 114, 115, 126, 127, 133, 140, 141, 150, 159, 164, 167, 168, 176, 178, 183, 186, 193, 194, 208, 273, 282, 296, 307, 327, 338, 345, 357, 357, 380, 557, 559, 604, 611, 706, 707, 718, 724, 739, 741, 878, 896, 1018, 1024, 1634, 1640, 3238, 3244, 3357, 3359], "highest_longitudinal_frequency_at_gamma_cm-1": 3365, "frequencies_at_zone_boundary_cm-1": {"q = (0, 1/2, 0)": [47, 55, 61, 72, 89, 92, 93, 98, 99, 103, 110, 114, 118, 121, 132, 138, 146, 151, 154, 158, 162, 168, 172, 176, 180, 181, 186, 188, 203, 206, 273, 284, 299, 311, 330, 345, 355, 358, 363, 380, 557, 558, 605, 613, 706, 707, 724, 735, 739, 775, 874, 900, 1019, 1025, 1632, 1643, 3237, 3245, 3359, 3364], "q = (0, 1/2, 1/2)": [48, 57, 72, 73, 83, 86, 92, 95, 104, 110, 116, 118, 122, 130, 132, 135, 139, 143, 154, 155, 163, 163, 163, 172, 173, 178, 185, 195, 200, 206, 272, 292, 308, 315, 331, 337, 343, 347, 379, 382, 563, 567, 603, 614, 706, 708, 729, 731, 743, 754, 879, 901, 1021, 1026, 1631, 1643, 3237, 3245, 3360, 3361], "q = (0, 0, 1/2)": [48, 57, 60, 62, 75, 80, 89, 96, 97, 108, 111, 114, 121, 124, 126, 132, 144, 145, 150, 154, 165, 166, 174, 174, 184, 185, 190, 195, 195, 212, 273, 286, 299, 312, 332, 340, 350, 353, 387, 394, 560, 578, 606, 611, 706, 708, 718, 724, 740, 748, 886, 897, 1018, 1024, 1634, 1641, 3237, 3247, 3357, 3359], "q = (1/2, 1/2, 1/2)": [48, 70, 72, 84, 91, 97, 99, 103, 104, 105, 111, 112, 118, 130, 134, 135, 137, 141, 148, 153, 157, 160, 170, 176, 176, 185, 192, 192, 202, 206, 280, 286, 307, 313, 336, 341, 350, 351, 369, 370, 562, 565, 606, 611, 716, 727, 732, 737, 737, 740, 878, 899, 1022, 1023, 1631, 1643, 3238, 3244, 3359, 3360], "q = (1/2, 0, 0)": [52, 58, 69, 72, 80, 83, 95, 98, 111, 113, 114, 117, 124, 124, 125, 130, 141, 144, 146, 157, 165, 166, 167, 170, 181, 186, 198, 200, 200, 208, 278, 284, 297, 304, 340, 344, 354, 361, 367, 372, 557, 560, 606, 611, 711, 715, 730, 733, 747, 747, 880, 895, 1016, 1024, 1635, 1640, 3238, 3249, 3357, 3359], "q = (1/2, 0, 1/2)": [56, 62, 66, 69, 75, 81, 95, 96, 100, 106, 117, 120, 122, 127, 132, 134, 135, 139, 146, 156, 159, 170, 174, 182, 182, 185, 186, 197, 204, 213, 278, 292, 296, 310, 334, 336, 343, 351, 379, 380, 562, 566, 606, 610, 713, 718, 725, 734, 741, 742, 885, 894, 1018, 1025, 1634, 1641, 3238, 3246, 3357, 3359], "q = (1/2, 1/2, 0)": [60, 67, 69, 81, 87, 94, 97, 99, 105, 106, 108, 114, 122, 123, 125, 137, 138, 141, 150, 155, 165, 171, 175, 176, 182, 183, 189, 189, 203, 204, 280, 287, 304, 312, 337, 345, 353, 353, 362, 368, 557, 559, 607, 611, 715, 718, 725, 733, 750, 755, 873, 898, 1019, 1024, 1631, 1643, 3238, 3246, 3359, 3361]}, "dispersion_cm-1": {"(ζ, 0, 0)": {"ζ = 0": [0, 0, 0, 77, 80, 91, 92, 101, 105, 108, 113, 114, 115, 126, 130, 133, 141, 150, 150, 162, 167, 168, 169, 176, 178, 186, 192, 194, 206, 212, 273, 282, 296, 307, 336, 345, 350, 357, 372, 380, 557, 560, 606, 611, 706, 717, 723, 735, 741, 756, 881, 896, 1018, 1024, 1635, 1640, 3237, 3250, 3357, 3359], "ζ = 1/4*": [28, 38, 59, 73, 84, 89, 97, 100, 102, 106, 111, 115, 116, 124, 130, 133, 139, 148, 154, 163, 165, 166, 167, 169, 181, 187, 192, 198, 206, 209, 276, 283, 297, 305, 338, 345, 351, 359, 373, 375, 557, 560, 606, 611, 709, 716, 726, 734, 742, 754, 881, 896, 1017, 1024, 1635, 1640, 3237, 3250, 3357, 3359], "ζ = 1/2": [52, 58, 69, 72, 80, 83, 95, 98, 111, 113, 114, 117, 124, 124, 125, 130, 141, 144, 146, 157, 165, 166, 167, 170, 181, 186, 198, 200, 200, 208, 278, 284, 297, 304, 340, 344, 354, 361, 367, 372, 557, 560, 606, 611, 711, 715, 730, 733, 747, 747, 880, 895, 1016, 1024, 1635, 1640, 3238, 3249, 3357, 3359]}, "(0, ζ, 0)": {"ζ = 0": [0, 0, 0, 77, 80, 91, 91, 101, 105, 110, 114, 115, 119, 126, 131, 133, 141, 148, 150, 160, 167, 168, 170, 176, 178, 184, 186, 193, 194, 231, 273, 283, 296, 307, 328, 345, 348, 357, 378, 380, 557, 559, 607, 611, 706, 707, 717, 737, 741, 772, 881, 896, 1018, 1024, 1634, 1640, 3237, 3245, 3357, 3365], "ζ = 1/4*": [28, 31, 55, 74, 80, 90, 93, 101, 103, 109, 111, 114, 119, 122, 130, 138, 143, 148, 154, 161, 162, 169, 173, 175, 178, 182, 185, 189, 196, 223, 273, 284, 298, 309, 329, 345, 349, 357, 373, 380, 557, 559, 606, 612, 706, 707, 721, 736, 740, 774, 877, 898, 1018, 1024, 1633, 1642, 3237, 3245, 3358, 3364], "ζ = 1/2": [47, 55, 61, 72, 89, 92, 93, 98, 99, 103, 110, 114, 118, 121, 132, 138, 146, 151, 154, 158, 162, 168, 172, 176, 180, 181, 186, 188, 203, 206, 273, 284, 299, 311, 330, 345, 355, 358, 363, 380, 557, 558, 605, 613, 706, 707, 724, 735, 739, 775, 874, 900, 1019, 1025, 1632, 1643, 3237, 3245, 3359, 3364]}, "(0, 0, ζ)": {"ζ = 0": [0, 0, 0, 77, 80, 91, 91, 101, 105, 108, 114, 115, 116, 126, 127, 133, 141, 141, 150, 160, 166, 168, 176, 178, 178, 183, 186, 194, 204, 221, 273, 282, 296, 307, 329, 345, 348, 357, 380, 400, 557, 578, 606, 611, 706, 708, 717, 725, 741, 748, 885, 896, 1018, 1024, 1635, 1640, 3237, 3247, 3357, 3359], "ζ = 1/4*": [27, 33, 49, 75, 78, 79, 89, 96, 104, 109, 113, 115, 119, 121, 135, 136, 138, 142, 145, 158, 164, 169, 174, 178, 182, 184, 187, 194, 200, 216, 273, 284, 298, 309, 330, 342, 349, 355, 383, 398, 558, 578, 606, 611, 706, 708, 718, 724, 741, 748, 885, 896, 1018, 1024, 1634, 1640, 3237, 3247, 3357, 3359], "ζ = 1/2": [48, 57, 60, 62, 75, 80, 89, 96, 97, 108, 111, 114, 121, 124, 126, 132, 144, 145, 150, 154, 165, 166, 174, 174, 184, 185, 190, 195, 195, 212, 273, 286, 299, 312, 332, 340, 350, 353, 387, 394, 560, 578, 606, 611, 706, 708, 718, 724, 740, 748, 886, 897, 1018, 1024, 1634, 1641, 3237, 3247, 3357, 3359]}}, "density_of_states": {"bin_width_cm-1": 200, "percent_of_modes": [47, 19, 3, 13, 3, 3, 0, 0, 3, 0, 0, 0, 0, 0, 0, 0, 7]}, "mean_frequency_cm-1": 572, "mean_frequency_by_element_cm-1": {"K": 133, "Ge": 278, "O": 381, "N": 506, "H": 1695}, "debye_temperature_of_the_mean_frequency_K": 1096, "widest_gap_cm-1": 1594, "branch_groups": [{"branches": 30, "range_cm-1": [0, 234], "kinetic_energy_percent": {"K": 59, "O": 21, "Ge": 12}}, {"branches": 4, "range_cm-1": [272, 316], "kinetic_energy_percent": {"O": 59, "N": 30}}, {"branches": 6, "range_cm-1": [327, 400], "kinetic_energy_percent": {"O": 71, "Ge": 18}}, {"branches": 2, "range_cm-1": [556, 579], "kinetic_energy_percent": {"N": 74, "Ge": 17}}, {"branches": 2, "range_cm-1": [603, 614], "kinetic_energy_percent": {"H": 92}}, {"branches": 6, "range_cm-1": [706, 775], "kinetic_energy_percent": {"O": 84, "Ge": 15}}, {"branches": 2, "range_cm-1": [873, 901], "kinetic_energy_percent": {"H": 89}}, {"branches": 2, "range_cm-1": [1016, 1026], "kinetic_energy_percent": {"H": 95}}, {"branches": 2, "range_cm-1": [1631, 1643], "kinetic_energy_percent": {"H": 93}}, {"branches": 2, "range_cm-1": [3237, 3253], "kinetic_energy_percent": {"H": 95}}, {"branches": 2, "range_cm-1": [3357, 3365], "kinetic_energy_percent": {"H": 92}}], "zero_point_energy_meV_per_atom": 106.3, "vibrational_free_energy_meV_per_atom": {"50 K": 106, "100 K": 103, "200 K": 91, "298 K": 71, "600 K": -23, "1000 K": -198}, "vibrational_entropy_J_per_K_mol_atoms": {"50 K": 2.3, "100 K": 7.4, "200 K": 16.1, "298 K": 22.7, "600 K": 36.3, "1000 K": 47.5}, "isochoric_heat_capacity_J_per_K_mol_atoms": {"50 K": 4.7, "100 K": 10.1, "200 K": 15.0, "298 K": 17.6, "600 K": 21.1, "1000 K": 22.6}, "isochoric_specific_heat_at_298_K_J_per_g_K": 0.694, "mean_on_site_force_constant_N_per_m": {"K": 47, "Ge": 565, "O": 190, "N": 570, "H": 247}, "rms_displacement_along_one_axis_at_298_K_Å": {"K": 0.135, "Ge": 0.1, "O": 0.13, "N": 0.134, "H": 0.175}, "rms_displacement_along_one_axis_at_0_K_Å": {"K": 0.062, "Ge": 0.041, "O": 0.068, "N": 0.071, "H": 0.134}, "rms_displacement_by_axis_at_298_K_Å": {"K": {"a": 0.138, "b": 0.136, "c": 0.126}, "Ge": {"a": 0.097, "b": 0.101, "c": 0.098}, "O": {"a": 0.126, "b": 0.128, "c": 0.133}, "N": {"a": 0.137, "b": 0.152, "c": 0.106}, "H": {"a": 0.19, "b": 0.173, "c": 0.164}}}, "ground_state": {"method": "r²SCAN", "program": "dft", "energy_above_hull_meV_per_atom": 0, "magnetic_order": "none"}, "notes_on_the_results": {"notes": ["The zone's boundary is listed only where a wave doubles the cell. The softest mode there has 49% of its kinetic energy on K, 27% on Ge and 17% on O."]}, "run_times": {"this_property": ["r²SCAN single point, 61 runs (20 atoms, 48 k-points): 15 to 24 s each on 4 vCPUs, summing to 20 min.", "r²SCAN single point, 210 runs (40 atoms, 24 k-points): 9 to 27 s each on 16 vCPUs, summing to 55 min.", "r²SCAN DFPT permittivity and Born charges with their ground state (20 atoms, 36 k-points, further k-points of its own for the field's response): 28 s on 16 vCPUs (AMD EPYC).", "phonopy, phonon spectrum and thermal properties from given force constants (20 atoms): 7 s on 4 vCPUs (AMD EPYC).", "phonopy, phonon density of states from given force constants (20 atoms): 3 s on 4 vCPUs (AMD EPYC).", "phonopy, phonon dispersion from given force constants (20 atoms): 2 s on 4 vCPUs (AMD EPYC).", "Together these used 16 vCPU-hours."]}}